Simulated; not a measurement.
{"formula": "ScNiPt2", "space_group": "P4/mmm", "property": "magnetic ground state among collinear orders", "method": {"name": "r²SCAN", "program": "dft", "known_error": "On metals of V to Ni other than oxides and halides in our tests, it told rightly whether a magnet has a net moment or is an antiferromagnet in 82 of 96, made strong magnets' net moments 14% too large on average, and gave moments to 13 of 22 that have no magnetic order. Its competing phases and elements may have used any of our builds. Put on one zero, their energies agreed within 0.13 meV per atom in nine of ten, but about one magnetic run in fifty ended in another state."}, "notes": ["The moments are spins alone, and a site's is that within a sphere whose radius is about 0.4 of its atom's shortest bond.", "The values with spin–orbit coupling rest on a further run, with no atom moved and the spins started along c. All the others leave it out.", "Moments that are too large can reverse the polarisation's sign, as they do in iron.", "In our tests r²SCAN made most magnetic metals' net moments too large, a few by over half. A weak moment can be several times too large, and even a large one may not be real."], "caution": "Some of these results are doubtful; see the notes after them.", "values": {"magnetic_order": "ferromagnetic", "kind_of_order_is_decided_in_this_method": true, "net_moment_μB_per_formula_unit": 0.63, "magnetisation_T": 0.12, "site_moments_μB": {"Sc": -0.06, "Ni": 0.6, "Pt": 0.11}, "spin_polarisation_at_fermi_level_percent": -65, "with_spin_orbit": {"sizes_of_spin_moments_μB": {"Ni": 0.61}, "net_spin_moment_μB_per_formula_unit": 0.64}, "without_it_on_the_same_k_points": {"sizes_of_spin_moments_μB": {"Ni": 0.6}, "net_spin_moment_μB_per_formula_unit": 0.63}, "list_of_orders": [{"order": "parallel spins", "energy_meV_per_magnetic_atom": 0}, {"order": "spins opposed in half of the Ni–Ni pairs at 3.80 Å and none at 3.94 Å", "energy_meV_per_magnetic_atom": 19.2}, {"order": "spins opposed in all of the Ni–Ni pairs at 3.80 Å and none at 3.94 Å", "energy_meV_per_magnetic_atom": 39}, {"order": "spins opposed in all of the Ni–Ni pairs at 3.80 Å and all at 3.94 Å", "energy_meV_per_magnetic_atom": 47}]}, "structure": {"cell": {"a": 3.937, "c": 3.805}, "sites": [["Sc", "1a", 0, 0, 0], ["Ni", "1c", 0.5, 0.5, 0], ["Pt", "2e", 0, 0.5, 0.5]], "relaxed_in": "r²SCAN", "starting_structure": "a calculated one from the Alexandria database"}, "ground_state": {"method": "r²SCAN", "program": "dft", "energy_above_hull_meV_per_atom": 0}, "notes_on_the_results": {"notes": ["By their coarse meshes of k-points, the list's energies can be several meV off.", "The polarisation is averaged over about 0.1 eV, and is negative since it favours the minority spin.", "This is the lowest state found from eight collinear starts. The list's distances and energies, per Ni, are from rougher runs with fewer k-points, on the structure relaxed from parallel spins. With the two compared states relaxed and with the full k-points, the best other state of short period (spins opposed in all of the pairs at 3.80 Å and none at 3.94 Å) lies 41 meV per Ni higher. An order that turns over less often, as with two layers up and two down, or unevenly, as with one spin in four, lies closer to parallel spins, at +19.6 meV per Ni with the full k-points, but isn't counted as the best other state. The list leaves out further states, from +54 up."]}}